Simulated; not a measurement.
{"formula": "K3NaPd2F9", "space_group": "P-3m1", "property": "effective masses", "method": {"name": "r²SCAN without spin–orbit coupling or phonons, as the bare bands' conductivity masses, averaged over each edge's carriers at 300 K", "program": "The DFT code and BoltzTraP2 26.3.1"}, "notes": ["A carrier's mass is the harmonic mean over directions.", "The distance to the next band is the least at one k-point, among the states within 0.1 eV of the edge.", "The masses are averaged over magnetic domains.", "The moments are held in their order, which a real crystal may have lost at 300 K. Another order, even of nearly the same energy, can halve or double a heavy mass.", "Values are capped at 50 mₑ. A heavier mass is only rough, and the interpolation's noise can make it far too light.", "The remaining notes are on the crystal's structure and ground state.", "r²SCAN can choose the wrong magnetic order, or give one to a crystal that really has none."], "caution": "Some of these results are doubtful; see the notes after them.", "values": {"electron_mass_mₑ": 7.4, "electron_masses_by_direction_mₑ": {"in the ab plane": 7.3, "along c": 7.7}, "electron_density_of_states_mass_mₑ": 5.8, "effective_density_of_conduction_states_at_300_K_per_cm3": 3.5e+20, "distance_to_the_next_conduction_band_of_its_spin_eV": 0.59, "hole_mass_mₑ": 50, "hole_masses_by_direction_mₑ": {"in the ab plane": 49, "along c": "over 50"}, "hole_density_of_states_mass_mₑ": 16, "effective_density_of_valence_states_at_300_K_per_cm3": 1.6e+21, "distance_to_the_next_valence_band_of_its_spin_eV": 0.02}, "structure": {"cell": {"a": 5.969, "c": 7.308}, "sites": [["K", "1a", 0, 0, 0], ["K", "2d", "1/3", "2/3", 0.3517], ["Na", "1b", 0, 0, 0.5], ["Pd", "2d", "1/3", "2/3", 0.8365], ["F", "3e", 0.5, 0, 0], ["F", "6i", 0.1708, 0.8292, 0.6764]], "relaxed_in": "r²SCAN", "starting_structure": "a calculated one from the Alexandria database"}, "ground_state": {"method": "r²SCAN", "program": "dft", "energy_above_hull_meV_per_atom": 18, "magnetic_order": "antiferromagnetic"}, "notes_on_the_results": {"notes": ["Holes: 49.0 mₑ in the ab plane and 51 along c, with a harmonic mean of 49.8. Their density-of-states mass, with all bands and valleys, is 16.0 mₑ. At the edge's own wavevector, the next band of its spin lies 0.19 eV lower. Among the states within 0.1 eV of the edge, that vertical distance falls to about 0.02 eV.", "The gap of these bands, 0.73 eV, is well under HSE06's, 1.32, so their edges may be other states than the real ones, or have other shapes.", "The magnetic cell is twice as large as the crystal's primitive cell. That folds the bands, so the next band can be the same one, brought from another wavevector.", "The remaining notes are on the crystal's structure and ground state.", "In its magnetic order, a distortion strains the crystal by up to 1.8% and shifts atoms by up to 0.07 Å, which is averaged out in the structure that is given.", "Without a U, the gap in r²SCAN of a compound with moments on an open d shell can be several times too narrow."], "on_the_method": {"known_error": "We have no test on magnets or on bands as narrow as its electrons' and holes', whose masses depend strongly on the functional, and whose real carriers often hop as small polarons."}}, "run_times": {"this_property": ["r²SCAN single point with band energies, 5 runs (30 atoms, 90 k-points, spin-polarised): from 30 s (bands at 13 k-points) to 2.1 min (bands at 320 k-points) on 16 vCPUs (Intel Xeon), summing to 6.5 min.", "BoltzTraP2, band interpolation and Boltzmann transport (30 atoms, 8 bands, 274 irreducible k-points): 5 s on 4 vCPUs (AMD EPYC).", "Together these used 1.7 vCPU-hours."]}}